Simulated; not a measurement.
{"formula": "C12H11N3O", "space_group": "P2_1", "property": "effective masses", "method": {"name": "r²SCAN+rVV10 without spin–orbit coupling or phonons, as the bare bands' conductivity masses, averaged over each edge's carriers at 300 K", "program": "The DFT code and BoltzTraP2 26.3.1"}, "notes": ["A carrier's mass is the harmonic mean over directions.", "The distance to the next band is the least at one k-point, among the states within 0.1 eV of the edge.", "Values are capped at 50 mₑ. A heavier mass is only rough, and the interpolation's noise can make it far too light.", "Coordinates of k are in the reciprocal axes of the conventional cell.", "The remaining notes are on the crystal's structure and ground state.", "In a crystal of molecules, the gap in r²SCAN+rVV10 was typically 35 to 45% narrower than by G₀W₀ in our tests."], "structure": {"cell": {"a": 8.795, "b": 6.069, "c": 10.172, "beta": 115.34}, "sites": [["C", "2a", 0.1105, 0, 0.1814], ["C", "2a", 0.1209, 0.7905, 0.1297], ["C", "2a", 0.1437, 0.7536, 0.6616], ["C", "2a", 0.1771, 0.5912, 0.5793], ["C", "2a", 0.2122, 0.9642, 0.6718], ["C", "2a", 0.2326, 0.159, 0.2], ["C", "2a", 0.2541, 0.7396, 0.0975], ["C", "2a", 0.2747, 0.6426, 0.5067], ["C", "2a", 0.3145, 0.0112, 0.6023], ["C", "2a", 0.345, 0.8514, 0.5185], ["C", "2a", 0.3652, 0.1083, 0.1671], ["C", "2a", 0.3789, 0.897, 0.1157], ["H", "2a", 0.0262, 0.6687, 0.1184], ["H", "2a", 0.1218, 0.4292, 0.5679], ["H", "2a", 0.1809, 0.0899, 0.7317], ["H", "2a", 0.222, 0.3208, 0.2397], ["H", "2a", 0.264, 0.5761, 0.0586], ["H", "2a", 0.2944, 0.5181, 0.4392], ["H", "2a", 0.3679, 0.1748, 0.6119], ["H", "2a", 0.38, 0.4271, 0.8665], ["H", "2a", 0.4204, 0.8901, 0.4606], ["H", "2a", 0.4607, 0.231, 0.1815], ["H", "2a", 0.4767, 0.1868, 0.9371], ["O", "2a", 0.1386, 0.3984, 0.8138], ["N", "2a", 0.0232, 0.7262, 0.7167], ["N", "2a", 0.0251, 0.5437, 0.7801], ["N", "2a", 0.4916, 0.348, 0.9199]], "relaxed_in": "r²SCAN+rVV10", "starting_structure": "a measured one from the Crystallography Open Database"}, "values": {"electron_mass_mₑ": 6.5, "electron_masses_by_direction_mₑ": {"along b": 4.4, "at 2° from a": 4.6, "at 2° from the normal to the ab plane": "over 50"}, "electron_density_of_states_mass_mₑ": 8.8, "effective_density_of_conduction_states_at_300_K_per_cm3": 6.6e+20, "conduction_bottom_at": "zone-boundary point k = (0.5, 0.5, 0)", "distance_to_the_next_conduction_band_eV": 0.0, "hole_mass_mₑ": 4.5, "hole_masses_by_direction_mₑ": {"at 13° from a": 2.7, "at 13° from the normal to the ab plane": 6.1, "along b": 7.5}, "hole_density_of_states_mass_mₑ": 5.3, "effective_density_of_valence_states_at_300_K_per_cm3": 3e+20, "valence_top_at": "near k = (0.09, 0, 0.39)", "distance_to_the_next_valence_band_eV": 0.04}, "ground_state": {"method": "r²SCAN+rVV10", "program": "dft", "energy_above_hull_meV_per_atom": 280, "magnetic_order": "none"}, "notes_on_the_results": {"notes": ["Electrons, whose edge lies at the zone-boundary point k = (0.5, 0.5, 0): 4.36 mₑ along b, 4.61 at 2° from a and 67 at 2° from the normal to the ab plane, with a harmonic mean of 6.51. Their density-of-states mass, with all bands and valleys, is 8.83 mₑ. Two bands meet at the edge, to within 5 meV.", "The remaining notes are on the crystal's structure and ground state.", "Its volume ends 8% smaller than in the measured structure from which it began. The calculation leaves out thermal and zero-point expansion."], "on_the_method": {"known_error": "We have no test on crystals of molecules or on bands as narrow as its electrons' and holes', whose masses depend strongly on the functional, and whose real carriers often hop as small polarons."}}, "run_times": {"this_property": ["r²SCAN+rVV10 single point with band energies, 6 runs (54 atoms, 24 k-points): from 7 s (bands at 5 k-points) to 73 s (bands at 320 k-points) on 16 vCPUs (AMD EPYC), summing to 3.7 min.", "BoltzTraP2, band interpolation and Boltzmann transport (54 atoms, 4 bands, 271 irreducible k-points): 5 s on 4 vCPUs (AMD EPYC).", "Together these used 60 vCPU-minutes."]}}